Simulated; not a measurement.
{"formula": "MgMoTeO6", "space_group": "P2_12_12", "property": "point defect", "of": {"defect": "Cr on Mg's site"}, "method": {"name": "r²SCAN+rVV10 supercell at one k-point, searched from several starting structures in PBEsol, corrected for its size, and set against HSE06's band edges", "program": "VASP 6.6.1, with our DFT code for the band edges and the permittivity, and pydefect 0.10.1 for the correction", "known_error": "Twenty-nine levels of Ti to Cu, nearly all in tetrahedral semiconductors, were 0.2 eV from measured ones on average, but both in gaps of over 3.5 eV were 0.8 too high; formation energies were 0.5 eV off for Schottky and Frenkel pairs, nearly all in halides, and a like calculation of neutral oxygen vacancies was 0.8 eV off."}, "notes": ["Charges from +4 to 0 were calculated, in a supercell of 72 atoms whose images lie 10.3 Å apart. There, at one mean-value k-point, away from Γ, VASP relaxed 33 defect structures with PBEsol, and then, with r²SCAN+rVV10, the best at each charge that the defect held. A relaxation stops, often at its first step in the second functional, once it is predicted to gain under 4 meV more in the first or 8 meV in the second, and that gain is counted. One that runs out of steps may have up to 50 meV left. The size correction (after Kumagai and Oba) uses a static permittivity of 6 to 21 by axis.", "The remaining notes are on the crystal's structure and ground state.", "In a wide-gap oxide of Ti, V, Nb, Ta, Mo or W, the gap in r²SCAN+rVV10 is typically 0 to 15% below the measured edge of absorption, by our tests."], "caution": "Some of these results are doubtful; see the notes after them.", "values": {"host_band_gap_eV": 4.19, "stable_charges": [3, 1, 0], "further_charges_may_be_stable": true, "transition_levels": [{"charges": "+3/+1", "above_valence_band_eV": 0.68, "below_conduction_band_eV": 3.51}, {"charges": "+1/0", "above_valence_band_eV": 3.58, "below_conduction_band_eV": 0.61}], "formation_energy_with_fermi_level_at_valence_band_top_eV": {"+3": -3.4, "+2": -2.7, "+1": -2.04, "0": 1.54}, "formation_energy_with_fermi_level_in_mid_gap_eV": 0.06, "growth_for_these_energies": {"favours_the_defect": "most", "chemical_potentials_from_elements_at_0_K_eV": {"Cr": -3.74, "Mg": -5.04}, "in_equilibrium_with": ["the phases into which the crystal would decompose, in its place", "solid MgMoO₄ (structure by analogy)", "solid CrMoO₄ from our own calculations"]}, "unpaired_electrons": {"+3": 1, "+1": 3, "0": 4}, "capture_of_a_carrier": {"charge_before": 3, "captures": "electron", "zero_phonon_line_eV": 3.49, "relaxation_energy_eV": 0.97, "mean_phonon_energy_meV": 67, "huang_rhys_factor": null, "classical_barrier_to_nonradiative_capture_eV": 1.64, "emission_peak_if_radiative_eV": 2.52, "emission_width_at_300_K_eV": 0.65}}, "structure": {"cell": {"a": 5.02, "b": 5.255, "c": 8.816}, "sites": [["Mg", "2a", 0, 0, 0.0317], ["Mo", "2b", 0, 0.5, 0.6889], ["Te", "2b", 0, 0.5, 0.2465], ["O", "4c", 0.1492, 0.2831, 0.5721], ["O", "4c", 0.2233, 0.671, 0.1065], ["O", "4c", 0.2346, 0.1733, 0.2068]], "relaxed_in": "r²SCAN+rVV10", "starting_structure": "a measured one from the Crystallography Open Database"}, "ground_state": {"method": "r²SCAN+rVV10", "program": "our DFT code", "energy_above_hull_meV_per_atom": 11, "magnetic_order": "none"}, "notes_on_the_results": {"notes": ["Aligned by the mean electrostatic potential, HSE06's valence-band top lies 0.55 eV below r²SCAN+rVV10's, and its conduction-band bottom 0.33 eV above r²SCAN+rVV10's, whose gap is 3.31 eV with the supercell's settings. These values leave out spin–orbit coupling, which narrows the ground state's gap by 0.03 eV. Unless it is said below, a deep level stays put while those edges move, so its depth changes by that edge's shift.", "The level (+3/+1) takes more than one electron at once, but there the charge +2 lies 0.02 eV higher, so near that a negative U isn't shown.", "At a charge of +4, it has 6 O at 1.61 to 2.19 Å, where Mg had 6 O at 2.05 to 2.16 Å. At a charge of +3, with one unpaired electron and 78% of the atoms' spin on one Cr, it has 6 O at 1.61 to 2.10 Å, where Mg had 6 O at 2.05 to 2.16 Å. At a charge of +1, with three unpaired electrons and 97% of the atoms' spin on one Cr, it has 6 O at 1.99 to 2.05 Å, where Mg had 6 O at 2.05 to 2.16 Å. At a charge of 0, with four unpaired electrons and 82% of the atoms' spin on one Cr, it has 6 O at 2.02 to 2.13 Å, where Mg had 6 O at 2.05 to 2.16 Å.", "These energies put the crystal 11 meV per atom above its competing phases of other formulas, which is within the functional's error, so it is taken as level with them, which narrows the chemical potentials' range or fixes them.", "At a charge of +3 the defect can capture an electron from the conduction-band bottom, which frees 3.49 eV. The atoms then move, by 5.6 amu^½ Å in mass-weighted distance, and give 0.97 eV to phonons, so the emission peaks at 2.52 eV. Of that relaxation, 0.12 eV is the correction for the cell's size, mostly for the ions' polarisation beyond it. The motion and its forces are only those within the cell. By the forces that set off that motion, the phonons' mean energy is 67 meV, and so the Huang–Rhys factor is 14. That makes the band 0.60 eV wide at half its height in the cold, and 0.65 eV at 300 K. The two states' parabolas cross 1.6 eV up, which is the classical barrier to capture without light. Any error in HSE06's gap passes into these energies. This capture is at the level (+3/+2), 0.71 eV above the valence-band top and 3.49 eV below the conduction-band bottom. That isn't among the levels above, since the state at a charge of +2 misses being stable by 0.02 eV where it comes nearest. In that state, with two unpaired electrons and 91% of the atoms' spin on one Cr, it has 6 O at 1.88 to 2.03 Å, where Mg had 6 O at 2.05 to 2.16 Å. Stiff modes rule the phonons' mean energy, and far softer ones the atoms' motion, so that Huang–Rhys factor can't be trusted. This isn't the light of a transition within Cr's own d or f shells, which wasn't calculated. The electron is taken from its band's edge, though by this method it first traps itself in this crystal, by 0.62 eV, which would lower the zero-phonon line by as much. In our tests in GaN, this method's emission peaks were 0.15 to 0.9 eV too low.", "At a charge of +2 at least one starting structure didn't settle, or rearranged the whole cell, and is left out. Where Cr has a partly filled d or f shell, its levels are less sure, since r²SCAN misplaces such a shell. No run was made at a negative charge, since the search stops where PBEsol shows no level of the defect's own for more electrons, so such a state isn't ruled out.", "At a charge of +4, but for the move of the valence-band top to HSE06's, holes are bound hardly more deeply than in the perfect crystal, if at all, and may lie on the host. So that charge isn't counted. Whether a charge more positive than +3 is stable isn't known, since that turns on an energy that this method can't give.", "These numbers aren't settled, and are only for information. With the Fermi level at the valence-band top, the formation energy came out at −3.80 eV at a charge of +4. Counted from the valence-band top, the runs put the level (+4/+3) at 0.40 eV.", "O₂ is taken as no richer than at 1000 K and 1 bar, and all else is at 0 K. With the Fermi level less than 2.04 eV above the valence-band top its energy is below zero, so it would form until it had pushed the Fermi level back.", "By this method, the last hole at a charge of +3 is bound hardly more deeply, if at all, than one that traps itself in the perfect crystal, which gains 0.55 eV with its self-interaction avoided. So it may belong or pass to the host, and that charge may not be stable. Only the nearest neighbours are listed, so longer bonds may be left out. In such a compound of Mo, HSE06's gap may be too wide as well as too narrow, and the levels' depths err with it. The edges' error also passes into the formation energies of charged states, and of those with a shallow or localised carrier."]}, "run_times": {"this_property": ["Our DFT code, r²SCAN single point, 2 runs (18 atoms): 19 s (48 k-points) and 27 s (150 k-points) on 4 vCPUs (AMD EPYC).", "Our DFT code, r²SCAN single point with band energies (18 atoms, 48 k-points, bands at 72 k-points): 12 s on 16 vCPUs (AMD EPYC).", "Our DFT code, r²SCAN single point with band energies, 3 runs (18 atoms): from 19 s (48 k-points, bands at 27 k-points) to 22 s (72 k-points, bands at 4 k-points) on 4 vCPUs (AMD EPYC), summing to 63 s.", "Our DFT code, HSE06 single point with band energies (18 atoms, 24 k-points, bands at 6 k-points): 81 s on 16 vCPUs (AMD EPYC).", "Our DFT code, r²SCAN DFPT Γ-point phonons, permittivity and Born charges with their ground state (18 atoms, 48 k-points, further k-points of its own for the field's response): 58 s on 16 vCPUs (AMD EPYC).", "pydefect, finite-size charge corrections, 28 runs: 2 to 3 s each on 4 vCPUs, summing to 61 s.", "Its runs, timed or not, include those on the perfect crystal, and any on an element, but not those behind its hull of competing phases."]}}